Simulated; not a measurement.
{"material": "amorphous SiO₂/largely crystalline HfO₂ with an oxide layer of 75% Lu and 25% Be", "family": "dipole layers between amorphous silica and largely crystalline hafnia", "design": {"dopant": "Lu", "codopant": "Be", "share": 25}, "added_cations_1e14_per_cm2": {"Be": 1.81, "Lu": 5.44}, "method": "Learned potentials made this structure. NEP89 quenched the two films, and PET-MAD relaxed them, and then, with every mass set to 25 u, melted the middle of the stack at 5000 K, held it at 3200 K for 4.5 ps, cooled it to 1400 K in 9 ps and then to 100 K, and relaxed it. r²SCAN at 500 eV (PAW, Γ point, dipole correction) then relaxed it for up to 12 steps, towards 0.12 eV/Å. Atoms tagged 0 stayed where the potentials put them, and those tagged 2 moved as one body. The undoped stacks' and crystalline oxides' values were calculated beforehand in the DFT code, with the same PAW files. A threshold shift is the vacuum step of a blank, which is the same stack with a layer of HfO₂, less this stack's.", "check_against_measurements": "This method missed its check: for six elements, differences between mean shifts were 0.32 V off, where 0.25 was allowed and predicting no change gives 0.44. That supports a large change's direction, and not its size. The other quantities are unchecked. No measured shift was compared for Be. No measured shift was compared for Lu.", "limits": "There is no silicon channel, gate metal or fixed charge, and the layer was put at the interface by hand. The potentials have no explicit long-range electrostatics. PET-MAD's energies favour large dipoles more than r²SCAN's do, so it probably exaggerates differences between layers. The slab's free faces can set its gap. The melt's height is fixed by an assumed volume for each oxide, which the added thickness mostly repeats.", "note": "This is one small glass. Its step scatters from glass to glass by 0.6 to 1.2 V, depending on the layer, so only the mean of many is a prediction. A state's shares are as the DFT code divides it among the atoms, and another division would give other shares.", "zero_of_the_shifts": "The blank only adds HfO₂ to HfO₂, which should shift nothing, yet its vacuum step lies 0.26 ± 0.05 V from that of the stack with no layer, for an unknown cause. So the zero of these shifts is unsure by about that much, and those from the blank were mostly more negative than the measured ones. This layer's mean shift is negative from the blank and positive from the stack with no layer, so the calculation doesn't show which way it moves a threshold.", "threshold_shift_of_all_cells_V": {"mean": -0.246, "standard_error": 0.077, "cells": 128, "mean_from_the_stack_with_no_layer": 0.019}, "r2SCAN": {"vacuum_step_hafnia_less_silica_eV": -1.904, "slab_gap_eV": 4.141, "highest_filled_state_shares": {"Si": 0.03, "O": 0.93, "Hf": 0.01, "Lu": 0.03, "Be": 0.0}, "lowest_empty_state_shares": {"Si": 0.0, "O": 0.4, "Hf": 0.6, "Lu": 0.0, "Be": 0.0}, "threshold_shift_V": 0.531, "largest_force_left_eV_per_angstrom": 0.066, "dopants": {"Be": {"effective_coordination_number": 3.38, "oxygen_bond_angstrom": 1.576, "share_of_its_oxygens_on_Si": 0.86, "share_of_its_oxygens_on_Hf": 0.14}, "Lu": {"effective_coordination_number": 5.25, "oxygen_bond_angstrom": 2.233, "share_of_its_oxygens_on_Si": 0.59, "share_of_its_oxygens_on_Hf": 0.52}}, "Si_O_Si_bridges": 39, "oxygens_on_one_Si": 18, "O_O_bonds": 0}, "structure_from_the_learned_potentials": {"cell_angstrom": [10.5, 10.5, 29.0], "elements": "Si Si Si O Si O Si O O O O Si Si Si Si O O Si O Si Si O O Si O Si O O Si O O Si O Si O Si Si O Si Si Si O O O O O O O O Si O O O O Si O O O O O O O O O O O O O O O O O O Hf Hf O O O O O O O O O Hf O O O O O O O O Hf O O O Hf O Hf O O Hf O Hf Hf Hf O O O Hf O O Hf Hf O O Hf O O Hf Hf O O O Hf Hf O O Hf Hf O Hf O O O O Hf Hf O O Hf O O O O O O O O Lu Lu Lu O O O Lu O O Be Lu Lu Be", "tags": "1011110001110111010111011010011010000100011100000101010010010000010101112111121121112221222121112212112211222222221122221121211112112121121212211111111111111111111", "positions_angstrom": [[4.376, 6.879, 10.863], [4.583, 10.281, 6.313], [8.843, 4.96, 11.287], [8.32, 10.251, 12.172], [7.836, 6.715, 13.396], [9.718, 0.313, 14.35], [7.96, 3.932, 8.699], [3.571, 0.845, 5.555], [2.392, 4.998, 7.817], [4.558, 1.174, 15.717], [5.7, 6.692, 9.907], [0.17, 5.546, 15.304], [2.43, 1.911, 6.072], [7.209, 9.649, 15.719], [4.515, 2.101, 10.745], [3.34, 0.981, 10.275], [4.439, 0.126, 7.916], [3.734, 4.371, 12.592], [9.932, 1.533, 7.571], [0.657, 3.828, 12.982], [8.687, 9.834, 10.639], [6.728, 7.814, 12.876], [4.771, 2.489, 9.094], [0.65, 1.088, 14.377], [4.406, 8.314, 11.586], [3.667, 1.329, 8.717], [3.141, 6.455, 9.922], [2.744, 3.464, 5.644], [8.448, 7.494, 6.87], [9.916, 6.926, 18.338], [5.883, 8.705, 15.792], [3.612, 7.319, 6.6], [4.32, 5.891, 12.247], [7.721, 10.218, 6.131], [0.664, 5.128, 5.951], [2.115, 6.365, 8.648], [6.062, 6.389, 8.338], [0.742, 2.218, 13.216], [2.249, 4.91, 6.192], [8.604, 1.15, 8.425], [9.87, 1.815, 5.967], [3.892, 3.485, 11.26], [9.909, 8.754, 10.494], [8.929, 6.328, 10.424], [9.361, 3.34, 5.63], [0.924, 1.578, 5.502], [7.606, 2.42, 8.24], [9.434, 7.773, 8.148], [8.337, 8.736, 5.829], [9.874, 7.368, 9.637], [4.711, 6.505, 7.478], [8.16, 3.874, 10.301], [7.852, 10.403, 7.744], [7.272, 9.264, 10.14], [9.651, 4.77, 6.374], [9.295, 4.494, 7.946], [0.731, 6.541, 9.423], [6.132, 10.405, 5.786], [3.072, 6.178, 5.544], [10.357, 4.368, 14.271], [4.128, 8.732, 6.014], [7.008, 7.414, 7.564], [8.808, 6.131, 6.039], [6.715, 4.896, 8.328], [2.352, 7.602, 7.61], [5.464, 1.354, 11.85], [8.712, 0.802, 5.388], [4.278, 5.798, 15.56], [2.51, 1.845, 7.699], [9.072, 0.736, 9.901], [7.874, 5.298, 12.545], [2.141, 4.461, 12.9], [8.611, 1.676, 23.539], [3.268, 6.875, 19.522], [8.434, 10.414, 19.365], [9.798, 10.381, 17.9], [1.847, 6.856, 18.026], [8.581, 3.426, 21.584], [1.894, 0.263, 18.199], [4.692, 3.452, 17.893], [0.926, 8.662, 23.612], [4.54, 5.24, 19.972], [9.371, 6.139, 15.974], [1.717, 3.058, 18.534], [4.735, 5.164, 22.068], [8.614, 8.668, 23.548], [8.578, 10.415, 21.592], [4.404, 7.059, 17.8], [5.855, 3.417, 21.772], [3.365, 1.668, 23.55], [8.584, 6.926, 21.583], [7.268, 4.918, 18.93], [0.611, 6.92, 21.783], [3.433, 3.563, 19.483], [7.189, 1.728, 19.007], [9.657, 5.067, 19.97], [3.367, 8.659, 23.539], [7.325, 6.917, 23.165], [7.071, 6.329, 14.853], [9.991, 5.172, 22.07], [6.518, 2.956, 16.124], [4.61, 8.622, 19.9], [7.32, 3.421, 23.165], [3.332, 6.897, 21.59], [8.233, 6.721, 19.317], [3.347, 10.286, 19.511], [9.991, 8.667, 22.081], [3.326, 10.421, 21.594], [3.326, 3.408, 21.585], [3.365, 5.155, 23.545], [9.992, 1.669, 22.077], [0.924, 1.67, 23.607], [0.922, 5.17, 23.602], [7.322, 10.419, 23.173], [2.643, 6.826, 16.128], [2.052, 5.171, 19.78], [0.603, 3.419, 21.786], [2.076, 10.415, 23.182], [6.176, 8.665, 23.596], [0.604, 10.417, 21.799], [8.4, 3.344, 19.453], [5.775, 8.542, 17.945], [6.17, 5.168, 23.594], [7.073, 10.389, 17.192], [8.612, 5.176, 23.535], [0.599, 5.068, 18.417], [5.649, 1.698, 17.432], [9.708, 3.42, 17.912], [4.525, 10.237, 17.858], [2.074, 6.911, 23.175], [0.575, 8.667, 18.386], [9.759, 8.891, 19.987], [4.734, 1.669, 22.074], [9.741, 1.612, 19.879], [6.172, 1.674, 23.598], [7.171, 6.951, 17.431], [7.27, 8.651, 19.344], [4.743, 8.663, 22.072], [0.395, 1.692, 17.864], [5.85, 10.418, 21.788], [4.212, 1.649, 19.879], [2.075, 3.415, 23.173], [5.857, 6.914, 21.774], [2.072, 8.657, 19.735], [10.268, 4.292, 11.712], [1.16, 6.718, 14.684], [9.293, 7.354, 13.418], [7.104, 0.188, 14.431], [1.229, 5.005, 16.447], [3.448, 8.348, 15.135], [5.896, 5.061, 16.877], [5.056, 7.274, 14.176], [2.874, 10.251, 15.979], [1.67, 10.347, 14.196], [4.606, 3.72, 13.742], [0.925, 1.614, 15.914], [10.472, 8.625, 14.631], [1.198, 8.759, 16.453], [8.484, 8.642, 15.679], [8.075, 7.008, 16.028], [5.712, 2.112, 14.274], [6.089, 9.587, 11.736], [8.435, 0.181, 13.581]]}, "structure_after_r2SCAN": {"cell_angstrom": [10.5, 10.5, 29.0], "elements": "Si Si Si O Si O Si O O O O Si Si Si Si O O Si O Si Si O O Si O Si O O Si O O Si O Si O Si Si O Si Si Si O O O O O O O O Si O O O O Si O O O O O O O O O O O O O O O O O O Hf Hf O O O O O O O O O Hf O O O O O O O O Hf O O O Hf O Hf O O Hf O Hf Hf Hf O O O Hf O O Hf Hf O O Hf O O Hf Hf O O O Hf Hf O O Hf Hf O Hf O O O O Hf Hf O O Hf O O O O O O O O Lu Lu Lu O O O Lu O O Be Lu Lu Be", "tags": "1011110001110111010111011010011010000100011100000101010010010000010101112111121121112221222121112212112211222222221122221121211112112121121212211111111111111111111", "positions_angstrom": [[4.372, 6.938, 10.825], [4.583, 10.281, 6.313], [8.787, 5.047, 11.243], [8.288, 10.285, 12.134], [7.782, 6.842, 13.31], [9.662, 0.517, 14.248], [7.96, 3.932, 8.699], [3.571, 0.845, 5.555], [2.392, 4.998, 7.817], [4.492, 1.336, 15.612], [5.703, 6.724, 9.899], [0.12, 5.721, 15.188], [2.43, 1.911, 6.072], [7.159, 9.82, 15.64], [4.465, 2.172, 10.732], [3.323, 1.014, 10.281], [4.439, 0.126, 7.916], [3.692, 4.48, 12.547], [9.932, 1.533, 7.571], [0.629, 3.991, 12.906], [8.695, 9.855, 10.617], [6.677, 7.937, 12.781], [4.771, 2.489, 9.094], [0.607, 1.249, 14.246], [4.366, 8.39, 11.518], [3.667, 1.329, 8.717], [3.141, 6.465, 9.913], [2.744, 3.464, 5.644], [8.448, 7.494, 6.87], [9.83, 7.118, 18.23], [5.83, 8.883, 15.692], [3.612, 7.319, 6.6], [4.332, 5.975, 12.215], [7.721, 10.218, 6.131], [0.664, 5.128, 5.951], [2.115, 6.365, 8.648], [6.062, 6.389, 8.338], [0.73, 2.381, 13.099], [2.249, 4.91, 6.192], [8.604, 1.15, 8.425], [9.87, 1.815, 5.967], [3.828, 3.555, 11.233], [9.927, 8.786, 10.484], [8.862, 6.393, 10.36], [9.361, 3.34, 5.63], [0.924, 1.578, 5.502], [7.606, 2.42, 8.24], [9.434, 7.773, 8.148], [8.337, 8.736, 5.829], [9.883, 7.396, 9.629], [4.711, 6.505, 7.478], [8.132, 3.902, 10.308], [7.852, 10.403, 7.744], [7.286, 9.298, 10.088], [9.651, 4.77, 6.374], [9.295, 4.494, 7.946], [0.728, 6.546, 9.428], [6.132, 10.405, 5.786], [3.072, 6.178, 5.544], [10.307, 4.506, 14.196], [4.128, 8.732, 6.014], [7.008, 7.414, 7.564], [8.808, 6.131, 6.039], [6.715, 4.896, 8.328], [2.352, 7.602, 7.61], [5.442, 1.463, 11.841], [8.712, 0.802, 5.388], [4.206, 5.985, 15.448], [2.51, 1.845, 7.699], [9.09, 0.763, 9.9], [7.816, 5.402, 12.497], [2.104, 4.638, 12.841], [8.483, 1.863, 23.411], [3.172, 7.058, 19.394], [8.335, 10.603, 19.223], [9.714, 10.579, 17.772], [1.756, 7.045, 17.911], [8.453, 3.614, 21.456], [1.81, 0.46, 18.081], [4.601, 3.64, 17.771], [0.799, 8.849, 23.484], [4.433, 5.423, 19.85], [9.34, 6.33, 15.875], [1.622, 3.246, 18.41], [4.608, 5.351, 21.941], [8.487, 8.855, 23.42], [8.45, 10.602, 21.464], [4.327, 7.221, 17.686], [5.728, 3.604, 21.644], [3.238, 1.856, 23.423], [8.456, 7.113, 21.455], [7.178, 5.097, 18.796], [0.483, 7.108, 21.655], [3.334, 3.747, 19.355], [7.09, 1.916, 18.9], [9.56, 5.245, 19.84], [3.239, 8.846, 23.411], [7.197, 7.104, 23.037], [7.022, 6.493, 14.776], [9.863, 5.359, 21.942], [6.465, 3.103, 16.05], [4.508, 8.803, 19.779], [7.192, 3.609, 23.037], [3.204, 7.085, 21.463], [8.148, 6.913, 19.193], [3.253, 10.469, 19.384], [9.863, 8.854, 21.954], [3.198, 10.608, 21.466], [3.199, 3.596, 21.457], [3.237, 5.342, 23.417], [9.864, 1.857, 21.949], [0.796, 1.857, 23.479], [0.794, 5.357, 23.475], [7.195, 10.606, 23.045], [2.577, 7.008, 16.025], [1.95, 5.356, 19.656], [0.476, 3.607, 21.658], [1.948, 10.602, 23.054], [6.048, 8.852, 23.468], [0.477, 10.604, 21.671], [8.313, 3.53, 19.316], [5.686, 8.71, 17.836], [6.042, 5.355, 23.466], [7.012, 10.561, 17.112], [8.484, 5.363, 23.408], [0.509, 5.251, 18.288], [5.554, 1.881, 17.346], [9.619, 3.597, 17.769], [4.445, 10.408, 17.742], [1.947, 7.099, 23.048], [0.482, 8.857, 18.263], [9.654, 9.081, 19.855], [4.607, 1.856, 21.947], [9.64, 1.802, 19.752], [6.045, 1.862, 23.47], [7.108, 7.14, 17.323], [7.17, 8.836, 19.239], [4.615, 8.85, 21.944], [0.313, 1.878, 17.721], [5.722, 10.606, 21.66], [4.116, 1.835, 19.748], [1.947, 3.603, 23.046], [5.729, 7.101, 21.646], [1.975, 8.848, 19.608], [10.244, 4.452, 11.644], [1.111, 6.886, 14.556], [9.238, 7.477, 13.313], [7.069, 0.356, 14.357], [1.181, 5.188, 16.335], [3.382, 8.535, 15.039], [5.837, 5.219, 16.743], [4.987, 7.448, 14.08], [2.781, 10.447, 15.862], [1.605, 10.495, 14.043], [4.523, 3.832, 13.726], [0.914, 1.755, 15.784], [10.416, 8.784, 14.495], [1.121, 8.939, 16.332], [8.436, 8.82, 15.577], [8.031, 7.187, 15.933], [5.686, 2.235, 14.181], [6.045, 9.686, 11.627], [8.381, 0.324, 13.502]]}, "run_times": ["melt and quench of 2 cells with the learned potential PET-MAD, 64 runs (163 atoms): 2,660 to 5,688 s each on 4 vCPUs (AMD EPYC, Intel Xeon).", "r²SCAN relaxation, 128 runs (163 atoms): 134 to 571 s each on 16 vCPUs (AMD EPYC, Intel Xeon).", "HSE06 single point, 4 runs (163 atoms): 427 to 854 s each on 16 vCPUs (AMD EPYC, Intel Xeon)."]}